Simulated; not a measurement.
{"formula": "BeSiN2", "space_group": "I-42d", "property": "point defect", "of": {"defect": "V on Be's site"}, "method": {"name": "HSE06 supercell at one k-point, with the atoms held where r²SCAN left them after a search in PBEsol, and corrected for its size", "program": "VASP 6.6.1, with our DFT code for the band gap and the permittivities, and pydefect 0.10.1 for the correction", "known_error": "Twelve levels of V to Ni in five semiconductors, none an oxide or halide, lay 0.2 eV too near the valence band on average and up to 0.75."}, "notes": ["Charges from +3 to −3 were calculated, in a supercell of 96 atoms whose images lie 9.5 Å apart. There, at one mean-value k-point, away from Γ, VASP relaxed 34 defect structures with PBEsol, and then, with r²SCAN, the best at each charge that the defect held. A relaxation stops, often at its first step in the second functional, once it is predicted to gain under 4 meV more in the first or 8 meV in the second, and that gain is counted. One that runs out of steps may have up to 50 meV left. The size correction (after Kumagai and Oba) uses a static permittivity of 8.2 to 8.4 by axis.", "VASP then ran HSE06 on five of the defect's structures and on the perfect cell, with the atoms held. Those are the states that were stable in r²SCAN or might become so, with any other spin that lay lowest in PBEsol but that neither of the two could hold, and the hybrid hasn't tested any other charge. The valence-band top is the perfect cell's highest level, moved by r²SCAN's step from its k-point to the true top, and the gap of 4.9 eV is HSE06's by our DFT code.", "Only the nearest neighbours are listed, so longer bonds may be left out.", "The remaining notes are on the crystal's structure and ground state.", "The gap in r²SCAN is typically 20 to 30% too narrow, by our tests."], "caution": "Some of these results are doubtful; see the notes after them.", "values": {"host_band_gap_eV": 4.87, "stable_charges": [3, 2, 1, 0, -1], "transition_levels": [{"charges": "+3/+2", "above_valence_band_eV": 0.18, "below_conduction_band_eV": 4.69}, {"charges": "+2/+1", "above_valence_band_eV": 1.36, "below_conduction_band_eV": 3.51}, {"charges": "+1/0", "above_valence_band_eV": 3.92, "below_conduction_band_eV": 0.95}, {"charges": "0/-1", "above_valence_band_eV": 4.86, "below_conduction_band_eV": 0.01}]}, "structure": {"cell": {"a": 4.051, "c": 8.116}, "sites": [["Be", "4a", 0, 0, 0], ["Si", "4b", 0, 0, 0.5], ["N", "8d", 0.2558, 0.25, 0.125]], "relaxed_in": "r²SCAN", "starting_structure": "a calculated one from the Alexandria database"}, "ground_state": {"method": "r²SCAN", "program": "our DFT code", "energy_above_hull_meV_per_atom": 0, "magnetic_order": "none"}, "notes_on_the_results": {"notes": ["As the Fermi level rises through the gap, the defect's charge goes from +3 to +2, then +1, then 0, then −1. (+3/+2) lies 0.18 eV above the valence-band top and 4.69 eV below the conduction-band bottom. (+2/+1) lies 1.36 eV above the valence-band top and 3.51 eV below the conduction-band bottom. (+1/0) lies 3.92 eV above the valence-band top and 0.95 eV below the conduction-band bottom. (0/−1) lies 4.86 eV above the valence-band top and 0.01 eV below the conduction-band bottom.", "Counting from the valence-band top, the study from r²SCAN's energies, in the same gap, has (+3/+2) at 0.74 eV; (+2/+1) at 1.77 eV; (+1/0) at 4.09 eV.", "At a charge of +3, it has 4 N at 1.81 Å, where Be had 4 N at 1.77 Å. At a charge of +2, with one unpaired electron and 91% of the atoms' spin on one V, it has 4 N at 1.86 Å, where Be had 4 N at 1.77 Å. At a charge of +1, with two unpaired electrons and 94% of the atoms' spin on one V, it has 4 N at 1.93 Å, where Be had 4 N at 1.77 Å. At a charge of 0, with three unpaired electrons and 93% of the atoms' spin on one V, it has 4 N at 1.98 to 2.00 Å, where Be had 4 N at 1.77 Å. At a charge of −1, with four unpaired electrons and 88% of the atoms' spin on one V, it has 4 N at 1.98 to 2.07 Å, where Be had 4 N at 1.77 Å.", "Where V has a partly filled d or f shell, its levels are less sure, since its structures and spins come from semilocal functionals, and a hybrid too can misplace such a shell. That near the valence-band top, and at so high a charge, (+3/+2) may not lie in the gap at all, given the error of the correction for the cell's size.", "The level (0/−1) lies so near the conduction-band bottom that the charge −1 may not be stable. HSE06 often makes so wide a gap too narrow, by a few tenths of an eV or, in the widest, by over 2 eV, so levels may lie further from one edge or both than is given, and one just inside the true gap may be missed.", "Another form of this crystal is 2 meV per atom lower, so this one may be unstable to a distortion that this supercell can't hold."]}, "run_times": {"this_property": ["Our DFT code, r²SCAN single point (8 atoms, 128 k-points): 5 s on 4 vCPUs (Intel Xeon).", "Our DFT code, HSE06 single point with band energies (8 atoms, 75 k-points, bands at 1 k-point): 8 s on 16 vCPUs (Intel Xeon).", "Our DFT code, r²SCAN single point with band energies (8 atoms, 245 k-points, bands at 4 k-points): 5 s on 4 vCPUs (Intel Xeon).", "Our DFT code, r²SCAN DFPT Γ-point phonons, permittivity and Born charges with their ground state (8 atoms, 128 k-points, further k-points of its own for the field's response): 17 s on 4 vCPUs (AMD EPYC).", "pydefect, finite-size charge corrections, 40 runs: 2 to 4 s each on 4 vCPUs, summing to 93 s.", "Its runs, timed or not, include those on the perfect crystal, and the semilocal search for the defect's structures."]}}